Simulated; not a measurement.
{"material": "amorphous Ta₇₀Si₁₂Zr₁₂Ti₆ oxide", "family": "optical oxide films and glasses", "design": {"base": "Ta", "second": "Si", "second_percent": 12, "third": "Ti", "third_percent": 6, "fourth": "Zr", "fourth_percent": 12}, "nominal_atomic_percent": {"O": 70.15, "Si": 3.58, "Ta": 20.9, "Ti": 1.79, "Zr": 3.58}, "method": "The learned potential PET-MAD-S 1.6 cooled 6 melts of about 100 atoms (starting temperature 4100 to 4400 K) at 90 to 98 K/ps, with its pressure corrected to DFT's, to 45% of their starting temperature, and then to 300 K in a few ps. r²SCAN+rVV10 then relaxed each glass's atoms and volume at 0 K. Springs kept the hot anions from pairing. So fast a quench leaves more disorder than a real glass has, and the composition may really crystallise or unmix. VASP then calculated the cells in r²SCAN+rVV10 at one k-point, without spin. A cell counts as relaxed if no force is over 0.15 eV/Å. A learned potential proposes how the ions follow a strain or a field, and directions in which it slides are pinned. That can leave one cell's modulus a fifth too high. The moduli are Voigt's averages, an upper bound. Neighbours are counted within 1.32 times the cation's usual distance to its three nearest anions, and their means are over the cations. The mean bond length averages each kind of bond's median. The formation energy is from the elements' crystals and molecules, whose runs had their own cutoff and k-meshes, with no correction. The electrons' responses are plain r²SCAN's. The spectrum is of independent electrons on a finer mesh, with the empty bands raised by HSE06's shift. Tauc's line is fitted where α is 30,000 to 200,000 per cm, and no gap is given where it ends well below the cells' lowest transitions. The index is at 633 nm, from ε∞ in a finite field, with that spectrum's dispersion.", "check_against_measurements": {"summary": "Against measurements on dense films and bulk glasses of oxides and oxynitrides, this method's mean error, and its root-mean-square error in a change, were: density 1% low and 5% (45 cases); Young's modulus 18% low and 21% (29 cases); index 1% high and 3% (34 cases); dielectric constant κ 3% low and 37% (76 cases); Tauc gap 13% low and 23% (31 cases, and 1 with no value). Over amorphous materials of all sorts, they were 1% high and 2% for 50 bond lengths, and 1% high and 13% for 53 coordination numbers. No formation energy or thermal conductivity was compared.", "properties": {"density": {"bar": "met", "least_change_taken_as_resolved": "12%"}, "Young's modulus": {"bar": "missed, with an error in a change of 21% (23% among films), against a bar of 11% and 64% for predicting no change", "least_change_taken_as_resolved": "26%"}, "refractive index": {"bar": "missed, with an error in a change of 4.1% among films, against a bar of 3.5% and 19% for predicting no change", "least_change_taken_as_resolved": "7%"}, "dielectric constant κ": {"bar": "missed, with an error in a change of 37% (45% among films), against a bar of 15% and 90% for predicting no change", "least_change_taken_as_resolved": "57%"}, "Tauc gap": {"bar": "missed, with an error in a change of 23%, against a bar of 9% and 39% for predicting no change", "least_change_taken_as_resolved": "26%"}, "mean bond length": {"bar": "missed, with an error in a change of 2.7% among films, against a bar of 2% and 22% for predicting no change", "least_change_taken_as_resolved": "4%"}, "mean coordination number": {"bar": "missed, with an error in a change of 13% (15% among films), against a bar of 10% and 69% for predicting no change", "least_change_taken_as_resolved": "17%"}}}, "density_g_per_cm3": {"mean": 6.486, "standard_error": 0.118, "cells": 6}, "youngs_modulus_gpa": {"mean": 90.795, "standard_error": 4.762, "cells": 6}, "refractive_index": {"mean": 2.044, "standard_error": 0.029, "cells": 4}, "static_dielectric_constant": {"mean": 16.165, "standard_error": 0.777, "cells": 4}, "tauc_gap_ev": {"mean": 4.71, "standard_error": 0.051, "cells": 4}, "mean_coordination": {"mean": 5.533, "standard_error": 0.07, "cells": 6}, "mean_bond_length_angstrom": {"mean": 1.948, "standard_error": 0.007, "cells": 6}, "formation_energy_ev_per_atom": {"mean": -3.088, "standard_error": 0.008, "cells": 6}, "reuss_lower_bound_on_youngs_modulus_gpa": 81.56, "neighbours": {"O": {"Si": {"number": 0.201, "median_distance_angstrom": 1.624}, "Ta": {"number": 1.681, "median_distance_angstrom": 1.955}, "Ti": {"number": 0.128, "median_distance_angstrom": 1.881}, "Zr": {"number": 0.345, "median_distance_angstrom": 2.127}}, "Si": {"O": {"number": 4.048, "median_distance_angstrom": 1.624}}, "Ta": {"O": {"number": 5.643, "median_distance_angstrom": 1.955}}, "Ti": {"O": {"number": 4.909, "median_distance_angstrom": 1.881}}, "Zr": {"O": {"number": 6.636, "median_distance_angstrom": 2.127}}}, "spectrum": {"note": "Near and below the gap it includes the defect states that so fast a quench leaves.", "photon_energy_ev": [3.7, 4.2, 4.7, 5.2, 5.7, 6.2, 6.7, 7.2, 7.7], "epsilon_2": [0.0, 0.0, 0.03, 0.569, 2.233, 4.063, 5.067, 5.097, 4.775]}, "notes_on_the_results": {"remarks": ["HSE06's highest filled and lowest empty levels at Γ, which may be a defect's, lie 4.75, 4.67, 4.63, 4.55 eV apart in the cells. It puts the six levels on each side of the gap 1.11 eV further apart, on average, than r²SCAN does.", "Tauc's line is fitted to the cells' mean r²SCAN spectrum of independent electrons, raised by that much, where α is 30,000 to 200,000 cm⁻¹. α first reaches 10,000 cm⁻¹ at 4.90 eV and 100,000 cm⁻¹ at 5.40 eV.", "The cells' own indices are 2.125, 1.995, 2.038, 2.015, and those cells' mean density is 6.517 g/cm³."]}, "run_times": ["melt and quench on the learned potential PET-MAD-S 1.6 (with VASP's single points, to correct its pressure), 6 runs (97 to 104 atoms): 3,702 to 4,556 s each on 4 vCPUs (Intel Xeon).", "r²SCAN+rVV10 relaxation in VASP, 6 runs (97 to 104 atoms): 360 to 1,018 s each on 16 vCPUs (AMD EPYC, Intel Xeon).", "r²SCAN response to a field in VASP, 4 runs (97 to 104 atoms): 1,756 to 3,947 s each on 16 vCPUs (AMD EPYC, Intel Xeon).", "r²SCAN+rVV10 force constants in VASP, 4 runs (97 to 104 atoms): 629 to 714 s each on 16 vCPUs (AMD EPYC, Intel Xeon).", "r²SCAN+rVV10 elastic constants in VASP, 6 runs (97 to 104 atoms): 946 to 1,666 s each on 16 vCPUs (AMD EPYC, Intel Xeon).", "HSE06 levels in VASP, 4 runs (97 to 104 atoms): 217 to 333 s each on 16 vCPUs (AMD EPYC, Intel Xeon).", "r²SCAN optical spectrum in VASP, 4 runs (97 to 104 atoms): 917 to 960 s each on 16 vCPUs (AMD EPYC, Intel Xeon).", "r²SCAN response to a field in VASP (again, by damped steps, as the Born charges had missed their sum rule), 2 runs (101 to 104 atoms): 3,770 to 6,180 s each on 16 vCPUs (AMD EPYC)."]}